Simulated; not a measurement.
{"formula": "Y3RhGa3", "space_group": "C2/m", "property": "relaxed structure and formation energy", "method": {"name": "r²SCAN", "program": "dft", "known_error": "On alloys and other crystals with few anions or none in our tests, it missed measured formation enthalpies by 0.05 eV per atom and volumes by 1.5% on average. Its competing phases and elements may have used any of our builds. Put on one zero, their energies agreed within 0.13 meV per atom in nine of ten, but about one magnetic run in fifty ended in another state."}, "notes": ["A learned potential took the relaxation's first steps, and DFT finished it. No distortion of lower symmetry was looked for, except any that an order of spins or orbitals brings, so the crystal may be unstable against one.", "The hull is built from a list of measured and predicted phases of these elements, in the same method. Most of those were relaxed by a learned potential and then loosely by DFT, which in a few left the potential's cell as it was.", "In our tests the cohesive energies of 22 transition metals missed by 0.4 eV per atom on average, and a compound carries its elements' errors in proportion.", "The states at the Fermi level are averaged over about 0.1 eV.", "A label such as Y1 counts that element's sites, in the structure's order.", "The formation energy is relative to hcp Y (ferromagnetic in r²SCAN, unlike the real metal; the moments lower that metal by about 40 meV per Y atom), fcc Rh and α-Ga.", "Our list of phases has no other structure of this formula, so none was compared."], "values": {"formation_energy_eV_per_atom": -0.824, "energy_above_hull_meV_per_atom": 16, "cohesive_energy_eV_per_atom": 4.58, "band_gap_eV": 0.0, "states_at_fermi_level_per_eV_per_atom": 0.45, "unenhanced_sommerfeld_coefficient_mJ_per_K2_per_mol_of_atoms": 1.07, "density_g_per_cm3": 6.26, "volume_Å3_per_atom": 21.93, "magnetic_order": "none", "dimensions_of_bonding": 3, "is_polar": false, "nearest_neighbours_Å": {"Rh–Ga": 2.47, "Ga–Ga": 2.58, "Y–Ga": 2.98}, "neighbours": {"Y1": "7 Ga at 3.00 to 3.40 Å, 4 Rh (2 at 3.10, 1 at 3.15 and 1 at 3.21 Å) and 4 Y (1 at 3.56, 1 at 3.60 and 2 at 3.78 Å)", "Y2": "7 Ga at 3.04 to 3.15 Å and 6 Y at 3.63 to 3.87 Å", "Y3": "6 Ga (1 at 2.98, 4 at 3.07 and 1 at 3.22 Å), 2 Rh at 3.19 Å and 6 Y at 3.56 to 3.87 Å", "Rh": "4 Ga (2 at 2.47, 1 at 2.56 and 1 at 2.69 Å) and 6 Y at 3.10 to 3.21 Å", "Ga1": "3 Rh (2 at 2.47 and 1 at 2.56 Å), 1 Ga at 2.80 Å and 5 Y (1 at 2.98, 2 at 3.02 and 2 at 3.22 Å)", "Ga2": "2 Ga at 2.58 and 2.61 Å (105° apart) and 7 Y at 3.04 to 3.15 Å", "Ga3": "1 Ga at 2.61 Å, 1 Rh at 2.69 Å and 7 Y at 3.00 to 3.22 Å"}, "shortest_distances_of_other_pairs_Å": {"Rh–Rh": 3.39}, "lowest_mixture_of_other_formulas": [{"formula": "YGa", "space_group": "Cmcm", "share_of_atoms": 0.571, "formation_energy_eV_per_atom": -0.764, "structure_is_from": "the Materials Project"}, {"formula": "YRhGa", "space_group": "Pnma", "share_of_atoms": 0.429, "formation_energy_eV_per_atom": -0.943, "structure_is_from": "the Materials Project"}], "energy_above_that_mixture_meV_per_atom": 16}, "structure": {"cell": {"a": 10.854, "b": 4.272, "c": 14.098, "beta": 110.08}, "sites": [["Y", "4i", 0.0298, 0, 0.3822], ["Y", "4i", 0.1045, 0, 0.9225], ["Y", "4i", 0.2389, 0, 0.2353], ["Rh", "4i", 0.2547, 0, 0.5946], ["Ga", "4i", 0.3629, 0, 0.4594], ["Ga", "4i", 0.392, 0, 0.9235], ["Ga", "4i", 0.4645, 0, 0.7654]], "relaxed_in": "r²SCAN", "before_relaxation": {"source": "a calculated one from the Alexandria database", "space_group": "C2/m", "cell": {"a": 10.889, "b": 4.286, "c": 14.141, "beta": 109.94}, "sites": [["Y", "4i", 0.027, 0, 0.3811], ["Y", "4i", 0.1066, 0, 0.9231], ["Y", "4i", 0.2381, 0, 0.2349], ["Rh", "4i", 0.2558, 0, 0.5975], ["Ga", "4i", 0.3638, 0, 0.46], ["Ga", "4i", 0.3915, 0, 0.9237], ["Ga", "4i", 0.4678, 0, 0.7661]]}}, "notes_on_the_results": {"notes": ["The relaxed crystal is itself among the listed phases, one from Alexandria.", "No lower state came from starting with parallel or opposed spins."]}, "run_times": {"relaxation_and_ground_state": ["The learned potential PET-MAD, first guess at the structure, which DFT may not use (14 atoms): 14 s on 4 vCPUs (AMD EPYC).", "r²SCAN single point, 3 runs (14 atoms): from 17 s (120 k-points, light settings) to 30 s (36 k-points, spin-polarised) on 4 vCPUs (AMD EPYC), summing to 68 s.", "r²SCAN single point, 9 runs: from 11 s (14 atoms, 288 k-points) to 40 s (28 atoms, 60 k-points, spin-polarised, light settings) on 16 vCPUs (AMD EPYC), summing to 3.0 min.", "r²SCAN relaxation (14 atoms, 144 k-points, 7 steps): 14 s on 16 vCPUs (AMD EPYC).", "r²SCAN single point with band energies (14 atoms, 144 k-points, bands at 236 k-points): 32 s on 16 vCPUs (AMD EPYC).", "Together these used 67 vCPU-minutes."]}}